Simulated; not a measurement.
{"formula": "CdBeTe2", "space_group": "Cm", "property": "phonon spectrum", "method": {"name": "harmonic phonons by finite displacements in r²SCAN+rVV10", "program": "The DFT code for the forces and phonopy 4.13 for the dynamical matrices, with our own scripts for the force constants, their interpolation and the sums", "known_error": "In our tests of r²SCAN on insulators without moments, the highest optical frequency at Γ, without any longitudinal shift, was typically 1.3% from the measured one (91 crystals) and the entropy at 298 K 1.2% (62), with nine in ten within about 6 and 4%, but one soft polar mode was 30% too low. Those tests had phonopy's usual interpolation, and not this one, which hasn't been tested against measurement. It's least sure for the softest sound waves, which it can make too stiff or too soft, and so for the displacements, above all in layers, chains or molecules."}, "notes": ["The force constants are from frozen waves at 6 distinct wavevectors, on a superlattice that is at least 8 Å across.", "The LO–TO splitting is from Born charges and ε∞ found by perturbation theory with r²SCAN.", "The optical frequencies at Γ are without the shift of the longitudinal modes.", "On a superlattice under 10 Å across the displacements may be off by 5% or more, since it has few of the long waves on which they rest.", "The sums over the modes are given whether or not the crystal survives to each temperature, and leave out anharmonicity and thermal expansion.", "An instability between the calculated wavevectors could be missed, as could a weak one to a uniform strain.", "The Debye temperature is that of a Debye spectrum with the same mean frequency, and can lie far from the usual one, which rests on the sound waves.", "Wavevectors q are in the reciprocal axes of the conventional cell.", "The values leave out spin–orbit coupling.", "The remaining notes are on the crystal's structure and ground state.", "The gap in r²SCAN+rVV10 is typically 20 to 30% too narrow, by our tests.", "With spin–orbit coupling a gap in r²SCAN+rVV10 is usually too narrow, so it needn't be nearer the real one than the gap without."], "values": {"has_imaginary_modes": false, "highest_frequency_cm-1": 467, "optical_frequencies_at_gamma_cm-1": [32, 42, 55, 67, 73, 81, 123, 130, 141, 146, 148, 153, 157, 160, 162, 360, 380, 416, 432, 442, 454], "highest_longitudinal_frequency_at_gamma_cm-1": 461, "frequencies_at_zone_boundary_cm-1": {"q = (1, 0, 0)": [29, 32, 35, 36, 45, 51, 57, 71, 95, 102, 140, 145, 146, 149, 153, 156, 160, 162, 356, 385, 423, 432, 463, 467], "q = (1, 0, 1/2)": [33, 38, 45, 47, 53, 65, 72, 75, 102, 111, 114, 119, 145, 148, 152, 154, 170, 172, 353, 383, 423, 425, 451, 464], "q = (0, 0, 1/2)": [33, 36, 40, 41, 55, 73, 75, 79, 88, 90, 116, 140, 145, 148, 149, 154, 171, 175, 358, 378, 415, 430, 445, 460], "q = (1/2, 1/2, 1/2)": [37, 42, 43, 51, 56, 63, 90, 96, 120, 126, 135, 142, 151, 153, 156, 156, 167, 168, 365, 383, 404, 417, 447, 457], "q = (1/2, 1/2, 0)": [41, 48, 60, 65, 66, 71, 95, 96, 115, 125, 125, 133, 146, 151, 152, 156, 173, 176, 364, 379, 400, 405, 443, 447]}, "dispersion_cm-1": {"(ζ, 0, 0)": {"ζ = 0": [0, 0, 0, 32, 42, 55, 67, 73, 84, 123, 130, 141, 146, 148, 154, 158, 162, 167, 360, 380, 422, 434, 453, 459], "ζ = 1/4*": [11, 11, 24, 32, 42, 55, 64, 73, 81, 124, 133, 140, 146, 148, 154, 157, 163, 166, 360, 381, 422, 433, 454, 461], "ζ = 1/2*": [20, 21, 32, 40, 46, 53, 57, 72, 77, 123, 137, 138, 146, 149, 153, 156, 163, 165, 358, 383, 423, 432, 458, 463], "ζ = 3/4*": [26, 30, 32, 38, 49, 51, 56, 71, 83, 114, 138, 143, 146, 149, 153, 156, 161, 163, 356, 385, 423, 432, 462, 466], "ζ = 1": [29, 32, 35, 36, 45, 51, 57, 71, 95, 102, 140, 145, 146, 149, 153, 156, 160, 162, 356, 385, 423, 432, 463, 467]}, "(0, ζ, 0)": {"ζ = 0": [0, 0, 0, 32, 42, 58, 67, 73, 81, 123, 130, 141, 148, 153, 154, 157, 160, 162, 363, 408, 416, 432, 442, 454], "ζ = 1/4*": [30, 42, 47, 51, 58, 66, 81, 89, 97, 124, 128, 132, 147, 150, 156, 157, 166, 168, 374, 400, 407, 415, 439, 446], "ζ = 1/2*": [40, 47, 59, 64, 69, 73, 92, 97, 115, 126, 129, 130, 146, 151, 152, 155, 173, 176, 364, 381, 399, 405, 443, 447], "ζ = 3/4*": [39, 45, 47, 53, 57, 63, 83, 94, 103, 109, 133, 135, 145, 151, 153, 157, 165, 169, 367, 391, 401, 427, 445, 455], "ζ = 1": [29, 32, 35, 36, 45, 51, 57, 71, 95, 102, 140, 145, 146, 149, 153, 156, 160, 162, 356, 385, 423, 432, 463, 467]}, "(0, 0, ζ)": {"ζ = 0": [0, 0, 0, 32, 42, 55, 68, 73, 81, 125, 130, 142, 146, 148, 154, 157, 162, 170, 360, 380, 417, 440, 446, 461], "ζ = 1/8*": [11, 11, 22, 33, 46, 56, 67, 74, 82, 120, 132, 139, 146, 148, 154, 157, 163, 171, 360, 380, 417, 439, 445, 461], "ζ = 1/4*": [21, 22, 35, 43, 51, 56, 67, 74, 84, 111, 128, 139, 146, 148, 151, 157, 167, 173, 359, 379, 416, 436, 445, 460], "ζ = 3/8*": [29, 32, 36, 47, 55, 63, 73, 75, 86, 99, 120, 140, 145, 148, 149, 155, 170, 174, 358, 378, 415, 432, 445, 460], "ζ = 1/2": [33, 36, 40, 41, 55, 73, 75, 79, 88, 90, 116, 140, 145, 148, 149, 154, 171, 175, 358, 378, 415, 430, 445, 460]}}, "density_of_states": {"bin_width_cm-1": 25, "percent_of_modes": [1, 13, 13, 9, 6, 14, 19, 0, 0, 0, 0, 0, 0, 0, 4, 4, 6, 7, 4]}, "mean_frequency_cm-1": 182, "mean_frequency_by_element_cm-1": {"Cd": 101, "Be": 402, "Te": 113}, "debye_temperature_of_the_mean_frequency_K": 349, "widest_gap_cm-1": 177, "branch_groups": [{"branches": 18, "range_cm-1": [0, 176], "kinetic_energy_percent": {"Te": 65, "Cd": 33}}, {"branches": 6, "range_cm-1": [353, 467], "kinetic_energy_percent": {"Be": 96}}], "zero_point_energy_meV_per_atom": 33.9, "vibrational_free_energy_meV_per_atom": {"50 K": 33, "100 K": 27, "200 K": 4, "298 K": -30, "600 K": -174, "1000 K": -424}, "vibrational_entropy_J_per_K_mol_atoms": {"50 K": 6.6, "100 K": 15.5, "200 K": 28.3, "298 K": 37.0, "600 K": 53.6, "1000 K": 66.1}, "isochoric_heat_capacity_J_per_K_mol_atoms": {"50 K": 9.7, "100 K": 15.8, "200 K": 20.8, "298 K": 22.8, "600 K": 24.3, "1000 K": 24.7}, "isochoric_specific_heat_at_298_K_J_per_g_K": 0.242, "mean_on_site_force_constant_N_per_m": {"Cd": 86, "Be": 88, "Te": 122}, "rms_displacement_along_one_axis_at_298_K_Å": {"Cd": 0.133, "Be": 0.117, "Te": 0.107}, "rms_displacement_along_one_axis_at_0_K_Å": {"Cd": 0.046, "Be": 0.073, "Te": 0.04}, "rms_displacement_by_axis_at_298_K_Å": {"Cd": {"a": 0.136, "b": 0.139, "c": 0.123}, "Be": {"a": 0.113, "b": 0.12, "c": 0.118}, "Te": {"a": 0.107, "b": 0.11, "c": 0.104}}}, "structure": {"cell": {"a": 14.109, "b": 4.234, "c": 7.558, "beta": 98.94}, "sites": [["Cd", "2a", 0, 0, 0], ["Cd", "2a", 0.2404, 0, 0.7276], ["Be", "2a", 0.4896, 0, 0.4739], ["Be", "2a", 0.7484, 0, 0.2456], ["Te", "2a", 0.2011, 0, 0.0803], ["Te", "2a", 0.4409, 0, 0.7684], ["Te", "2a", 0.665, 0, 0.5077], ["Te", "2a", 0.9244, 0, 0.3226]], "relaxed_in": "r²SCAN+rVV10", "starting_structure": "a calculated one from the Alexandria database"}, "ground_state": {"method": "r²SCAN+rVV10", "program": "dft", "energy_above_hull_meV_per_atom": 38, "magnetic_order": "none"}, "notes_on_the_results": {"notes": ["For the interpolation, each force constant, apart from the dipoles' part, which is summed by Ewald's method, is shared among its pair's periodic images, with weights that fall as the seventh power of their distance, and the shares are then adjusted to meet Born and Huang's conditions of rotational invariance and zero stress. That leaves the modes at the superlattice's own wavevectors as they were calculated.", "The zone's boundary is listed only where a wave doubles the cell. The softest mode there has 50% of its kinetic energy on Cd and 49% on Te, and moves the atoms mostly along b. Cd moves furthest.", "The dispersion's lines are in the reciprocal axes of the conventional cell, and run from Γ up to the wave that doubles the primitive cell. A point with * is interpolated, which is least sure for the lowest branches, and can make a real mode imaginary, or an imaginary one real. At ζ = 0 the longitudinal modes have their shift for that direction. On a superlattice under 10 Å across, a low mode with * can be off by half or more, as one was in our test of HfVGe.", "The remaining notes are on the crystal's structure and ground state.", "Another structure of this formula, one built by analogy in space group I-42d, lies 20 meV per atom below the crystal."]}, "run_times": {"this_property": ["r²SCAN+rVV10 single point, 131 runs: from 9 s (8 atoms, 128 k-points) to 26 s (16 atoms, 64 k-points) on 16 vCPUs (AMD EPYC), summing to 38 min.", "r²SCAN DFPT permittivity and Born charges with their ground state (8 atoms, 80 k-points, 300-point k-mesh for the density and further k-points of its own for the field's response): 65 s on 16 vCPUs (AMD EPYC).", "phonopy, phonon spectrum and thermal properties from given force constants (8 atoms): 3 s on 4 vCPUs (AMD EPYC).", "phonopy, phonon spectrum and thermal properties from given force constants (8 atoms): 10 s on 1 vCPU (Intel Xeon).", "phonopy, phonon density of states from given force constants (8 atoms): 4 s on 1 vCPU (Intel Xeon).", "phonopy, phonon dispersion from given force constants (8 atoms): 1 s on 1 vCPU (Intel Xeon).", "Together these used 10 vCPU-hours."]}}